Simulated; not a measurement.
{"formula": "K2TlGa3F12", "space_group": "R-3m", "property": "refractive index and optical absorption", "method": {"name": "r²SCAN by independent particles, moved to HSE06's gap, without excitons, local fields, phonons or spin–orbit coupling", "program": "dft", "known_error": "In our tests on 54 crystals with direct gaps over 1.2 eV, it missed the refractive index measured below the gap by 3% on average, while Abbe numbers were about a quarter too high, and absorption near the edge was often only half the measured."}, "notes": ["If p, d or f levels of Tl form a band edge, spin–orbit coupling mixes them, which can shrink the spread between polarisations.", "The onsets rest on HSE06's gap, which is too narrow in such halides, and leave out excitons, which lower a real edge and so take back part of that error. In our tests on five, that gap lay from 1.5 eV under the measured edge of absorption to 0.3 above it.", "In our tests on five halides of Tl or Pb, HSE06's gap with the coupling was 0.4 to 1.0 eV narrower than the measured one.", "Coordinates of k are in the reciprocal axes of the conventional cell.", "The remaining notes are on the crystal's structure and ground state.", "Without spin–orbit coupling, the gap in r²SCAN of a halide of Tl or Pb is typically about 10% too narrow."], "caution": "Some of these results are doubtful; see the notes after them.", "structure": {"cell": {"a": 7.319, "c": 17.86}, "sites": [["K", "6c", 0, 0, 0.3752], ["Tl", "3a", 0, 0, 0], ["Ga", "9d", 0.5, 0, 0.5], ["F", "18h", 0.1282, 0.8718, 0.1488], ["F", "18h", 0.1374, 0.8626, 0.7335]], "relaxed_in": "r²SCAN", "starting_structure": "a calculated one from the Alexandria database"}, "values": {"refractive_index_at_long_wavelengths": 1.5, "electronic_permittivity": 2.24, "refractive_index_at_589_nm": 1.51, "refractive_index_at_589_nm_by_polarisation": {"across c": 1.5, "along c": 1.52}, "birefringence_at_long_wavelengths": 0.02, "birefringence_at_589_nm": 0.022, "abbe_number": 55, "onset_of_direct_absorption_at_1_per_μm_eV": 6.01, "onset_above_band_gap_eV": 0.16, "onset_of_direct_absorption_at_10_per_μm_eV": 6.13, "direct_absorption_at_589_nm_per_μm": 0, "efficiency_of_an_ideal_solar_cell_0.5_μm_thick_by_direct_absorption_percent": 0.0}, "ground_state": {"method": "r²SCAN", "program": "dft", "energy_above_hull_meV_per_atom": 30, "magnetic_order": "none"}, "notes_on_the_results": {"notes": ["Every transition is moved up by 0.80 eV, which makes the least direct gap 6.01 eV, as in HSE06. The band gap in HSE06 is 5.85 eV, and without phonons nothing is absorbed between the two.", "The transition across r²SCAN's least direct gap, at the zone-boundary point k = (0, 0, 1.5), is allowed: its Kane energy 2|p|²/m is 1.61 eV, as a mean over polarisations (0.00 across c and 4.8 along c).", "Some polarisation reaches 1 per μm at 6.01 eV, and at 6.13 eV all of them do, a spread of 0.12 eV. By axis, it is first reached at 6.13 eV across c and 6.01 eV along c.", "Up to 13 eV, the mean ε₂, smoothed by 0.1 eV, has peaks of 0.97 at 6.4 eV, 1.6 at 8.2 eV and 1.6 at 9.9 eV.", "Spin–orbit coupling, which is left out, narrows the least direct gap by 0.08 eV, and may move the onsets by as much."]}, "run_times": {"this_property": ["HSE06 single point with band energies (18 atoms, 3×3×3 k-mesh, bands at 4 k-points): 32 s on 16 vCPUs (Intel Xeon).", "r²SCAN single point with independent-particle optics (18 atoms, 4×4×4 k-mesh, 135 bands, k·p interpolation between the k-points): 64 s on 4 vCPUs (Intel Xeon).", "r²SCAN single point with independent-particle optics (18 atoms, 4×4×4 k-mesh, 1 k-point for the optics, 36 empty bands): 22 s on 4 vCPUs (Intel Xeon).", "Together these used 14 vCPU-minutes."]}}